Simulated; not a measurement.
{"formula": "TaNb6Mo5", "space_group": "Cmmm", "property": "optical response and colour of a metal", "method": {"name": "r²SCAN", "program": "dft", "known_error": "In our tests on 21 metals, its reflectance near 633 nm missed the measured one by 4 percentage points in the median, but by 19 to 28 in copper, TiN and AuAl₂, and in an earlier test by 38 in VN."}, "notes": ["The spectrum is that of independent particles, without local fields or spin–orbit coupling. The free electrons' damping isn't calculated, but taken as 0.1 eV. The transitions between bands are smeared by 0.1 eV, and their lifetimes, which would smooth peaks and dips, are left out.", "A reflectance is a flat surface's at normal incidence, and the colour is that of its mirror reflection in daylight. They and ε are means over polarisations. The film is free-standing and has that mean ε, and the sunlight is AM1.5G. The sphere is far smaller than the wavelength, and a value for a range is a mean over photon energy.", "The lowest plasmon is taken as the first energy at which ε₁ rises through zero with an ε₂ under 2, or under 5 if that zero is sharp. The strongest peak of energy loss can lie far higher. Over 8 eV ε₁ often grazes zero, so the plasmon can be many eV wide, and another zero could have counted. Its energy hasn't been tested against measurement."], "values": {"unscreened_plasma_energy_of_free_electrons_eV": 6.72, "least_unscreened_plasma_energy_over_polarisations_eV": 6.15, "polarisation_of_plasmon_and_onset": "along c", "lowest_plasmon_eV": 10.74, "interband_onset_eV": null, "reflectance_percent": {"450 nm": 58, "550 nm": 56, "633 nm": 58, "650 nm": 59}, "permittivity_at_633_nm": {"ε1": -3.2, "ε2": 21}, "interband_ε2": {"0.5 eV": 111, "0.75 eV": 46, "1 eV": 28, "1.25 eV": 25, "1.5 eV": 25, "2 eV": 21, "3 eV": 21, "5 eV": 21}, "plasmonic_quality_−ε1/ε2_at_633_nm": 0.15, "colour_CIELAB": {"L*": 80, "a*": 1, "b*": -1, "C*": 2}, "sunlight_absorbed_by_an_opaque_piece_percent": 31, "daylight_through_a_10_nm_film_percent": 19, "width_of_hyperbolic_range_eV": 0.0, "absorption_of_a_small_sphere_in_water_um2_per_um3": {"400 to 700 nm": 11, "700 to 1350 nm": 3.9}, "mean_interband_ε2_from_800_to_2500_nm": 39}, "structure": {"cell": {"a": 4.571, "b": 13.674, "c": 6.482}, "sites": [["Ta", "2a", 0, 0, 0], ["Nb", "4l", 0, 0.5, 0.2542], ["Nb", "8n", 0, 0.1689, 0.2525], ["Mo", "2d", 0, 0, 0.5], ["Mo", "4i", 0, 0.3351, 0], ["Mo", "4j", 0, 0.3328, 0.5]], "relaxed_in": "r²SCAN", "starting_structure": "a calculated one from the Alexandria database"}, "ground_state": {"method": "r²SCAN", "program": "dft", "energy_above_hull_meV_per_atom": 28, "magnetic_order": "none"}, "notes_on_the_results": {"notes": ["The free electrons' plasma energy is 6.72 eV (6.5 along a, 6.1 along b and 7.4 along c). The plasmon is given for light polarised along c, where the crystal conducts best. That polarisation's ε₁ first rises through zero at 2.16 eV, but with an ε₂ of 22 that is too damped to count as a plasmon. The lowest zero that is sharp, or has little loss, is the plasmon at 10.74 eV.", "For light polarised along c, the ε₂ of the transitions between bands is already over 1 at 0.3 eV, the lowest energy that is looked at, so no onset is given. A clear window, in which it stays under 1 just above the plasmon, is looked for only where the plasmon lies under 5 eV.", "The absorption of a small sphere of it in water has no strong, clear peak between 0.5 and 5 eV, but rises to 25 μm² per μm³ by 5 eV. The sphere's plasmon needs ε₁ near −3.5 and a small ε₂.", "From 2.40 eV to 2.51 eV, ε₁ is negative for one polarisation and positive for another. But to count as hyperbolic it has to be larger in size than ε₂ in both, and no such range is 0.05 eV wide. Within that stretch it comes nearest at 2.45 eV, where ε is −0.23 + 24i along a, −0.25 + 25i along b and 0.24 + 25i along c."]}, "run_times": {"this_property": ["r²SCAN single point with independent-particle optics (12 atoms, 320 k-points, 80-point k-mesh for the optics, 205 bands, k·p interpolation between the k-points): 3.3 min on 4 vCPUs (AMD EPYC)."]}}